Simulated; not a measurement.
{"formula": "Rb4TlLa3O8", "space_group": "R-3m", "property": "band gap", "method": {"name": "HSE06, without phonons or spin–orbit coupling, but for the values that name the coupling", "program": "dft", "known_error": "In our tests on 150 semiconductors to which it gave 1 to 4 eV, HSE06 missed the measured gap by 0.3 eV on average, and was up to about 1 eV too narrow in ionic ones."}, "notes": ["Whether the gap is direct is left open, since the calculated cell is nearly 4 copies of a smaller one, whose bands it folds together.", "The change that spin–orbit coupling makes to the gap is from HSE06 made self-consistent with it."], "values": {"band_gap_eV": 2.49, "gap_type": null, "least_direct_gap_eV": null, "band_gap_with_spin_orbit_eV": 2.49}, "structure": {"cell": {"a": 7.343, "c": 19.624}, "sites": [["Rb", "3a", 0, 0, 0], ["Rb", "9e", 0.5, 0, 0], ["Tl", "3b", 0, 0, 0.5], ["La", "9d", 0.5, 0, 0.5], ["O", "6c", 0, 0, 0.2268], ["O", "18h", 0.164, 0.836, 0.5626]], "relaxed_in": "r²SCAN", "starting_structure": "a calculated one from the Alexandria database"}, "ground_state": {"method": "r²SCAN", "program": "dft", "energy_above_hull_meV_per_atom": 37, "band_gap_eV": 1.66, "band_gap_with_spin_orbit_eV": 1.58, "magnetic_order": "none"}, "run_times": {"this_property": ["HSE06 single point with band energies, 2 runs (16 atoms): 17 s (16 k-points, bands at 1 k-point) and 26 s (3×3×3 k-mesh, bands at 3 k-points) on 16 vCPUs (Intel Xeon).", "HSE06+SOC single point with band energies (16 atoms, 16 k-points, bands at 1 k-point): 3.1 min on 16 vCPUs (Intel Xeon).", "Together these used 61 vCPU-minutes."]}}